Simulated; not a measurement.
{"formula": "TaGa3", "space_group": "I4/mmm", "property": "Bader charges", "method": {"name": "r²SCAN, with Bader's analysis of the density", "program": "our DFT code", "known_error": "In our tests on over 100 crystals, our DFT code's and VASP's mean charges of an element differed by 0.01 e in the median, and by about 0.3 e at most, in perchlorates, where our DFT code's match a calculation with all the electrons."}, "notes": ["Sites are numbered by element in the order of the structure's list, and are given only where an element's atoms differ by 0.05 e or more.", "A Bader charge is not an oxidation state: in a salt it's usually smaller, and in an alloy it also counts how the atoms share the space.", "Our own script averages the atoms' charges, and gives any maximum of the density on a bond between two like atoms of a non-metal or metalloid to those atoms.", "Electrons between the atoms, as in an electride, count as an atom's unless the density has a maximum there.", "The values leave out spin–orbit coupling."], "structure": {"cell": {"a": 3.789, "c": 8.668}, "sites": [["Ta", "2a", 0, 0, 0], ["Ga", "2b", 0, 0, 0.5], ["Ga", "4d", 0, 0.5, 0.25]], "relaxed_in": "r²SCAN", "starting_structure": "a calculated one from the Materials Project"}, "values": {"mean_charges_e": {"Ta": 0.68, "Ga": -0.23}, "charges_of_unlike_sites_e": {"Ga1": -0.29, "Ga2": -0.2}, "mean_basin_volumes_Å3": {"Ta": 16.2, "Ga": 15.3}}, "ground_state": {"method": "r²SCAN", "program": "our DFT code", "energy_above_hull_meV_per_atom": 5, "magnetic_order": "none"}, "run_times": {"this_property": ["Our DFT code, r²SCAN single point with Bader charges (4 atoms, 3,888 k-points): 18 s on 4 vCPUs (AMD EPYC)."]}}